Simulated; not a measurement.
{"formula": "In2VO5", "space_group": "Pna2_1", "property": "effective masses", "method": {"name": "r²SCAN+U without spin–orbit coupling or phonons, as the bare bands' conductivity masses, averaged over each edge's carriers at 300 K", "program": "The DFT code and BoltzTraP2 26.3.1"}, "notes": ["A carrier's mass is the harmonic mean over directions.", "The distance to the next band is the least at one k-point, among the states within 0.1 eV of the edge.", "A density-of-states mass is that of one band with both spins which would hold as many carriers.", "Spin–orbit coupling on its heavy atoms can change the masses markedly.", "The moments are held in their order, which a real crystal may have lost at 300 K. Another order, even of nearly the same energy, can halve or double a heavy mass.", "These masses can depend strongly on the U, and with the same U two codes differed by a quarter in one of our tests. Real carriers in such a crystal may hop as small polarons, which are left out.", "Coordinates of k are in the reciprocal axes of the conventional cell.", "The remaining notes are on the crystal's structure and ground state.", "r²SCAN+U can choose the wrong magnetic order, or give one to a crystal that really has none.", "A U can give moments to a compound with one d electron that really has none, as it does the metal SrVO₃, and VO₂, whose ions really pair.", "With a U, an order of the d orbitals can distort a crystal far more than it really does."], "caution": "Some of these results are doubtful; see the notes after them.", "values": {"electron_mass_mₑ": 3.8, "electron_masses_by_direction_mₑ": {"along c": 1.6, "along b": 11, "along a": 14}, "electron_density_of_states_mass_mₑ": 3.7, "effective_density_of_conduction_states_at_300_K_per_cm3": 1.8e+20, "conduction_bottom_at": "near k = (0.29, 0, 0)", "distance_to_the_next_conduction_band_of_its_spin_eV": 0.0, "distance_to_the_conduction_bottom_of_the_other_spin_eV": 0.14, "hole_mass_mₑ": 5.3, "hole_masses_by_direction_mₑ": {"along c": 3.5, "along a": 4.3, "along b": 23}, "hole_density_of_states_mass_mₑ": 4.4, "effective_density_of_valence_states_at_300_K_per_cm3": 2.3e+20, "valence_top_at": "near k = (0, 0, 0.44)", "distance_to_the_next_valence_band_of_its_spin_eV": 0.0, "distance_to_the_valence_top_of_the_other_spin_eV": 1.86}, "structure": {"cell": {"a": 7.264, "b": 14.917, "c": 3.458}, "sites": [["In", "4a", 0.1, 0.0836, 0], ["In", "4a", 0.1711, 0.7398, 0.0025], ["V", "4a", 0.1078, 0.423, 0.9766], ["O", "4a", 0.0621, 0.1758, 0.5017], ["O", "4a", 0.0686, 0.4531, 0.4974], ["O", "4a", 0.1269, 0.6499, 0.4985], ["O", "4a", 0.1554, 0.9944, 0.4991], ["O", "4a", 0.2395, 0.3224, 0.0089]], "relaxed_in": "r²SCAN+U (U = 1 eV on V)", "starting_structure": "a measured one from the Crystallography Open Database"}, "ground_state": {"method": "r²SCAN+U", "program": "dft", "energy_above_hull_meV_per_atom": 0, "magnetic_order": "ferromagnetic", "kind_of_order_is_decided_in_this_method": false}, "notes_on_the_results": {"notes": ["HSE06 puts the conduction bottom at Γ, so the electrons' masses may differ from these.", "The gap of these bands, 0.78 eV, is well under HSE06's, 2.13, but HSE06 can overstate the gaps of such compounds, so either may be the nearer.", "The remaining notes are on the crystal's structure and ground state.", "The crystal's relaxation began in space group Pnma with 32 atoms in the primitive cell, and didn't keep that symmetry.", "The magnetic order is undecided, since the lowest states are too close to rank with confidence.", "The gap depends on the order: in r²SCAN+U and on the same k-points, another state, with opposed spins and no net moment, has a gap that is 0.10 eV wider."], "on_the_method": {"known_error": "We have no test on magnets or on bands as narrow as its electrons' and holes', whose masses depend strongly on the functional and the U, and whose real carriers often hop as small polarons."}}, "run_times": {"this_property": ["r²SCAN+U single point with band energies, 7 runs (32 atoms, 108 k-points, spin-polarised): from 67 s (bands at 4 k-points) to 6.6 min (bands at 320 k-points) on 16 vCPUs, summing to 30 min.", "BoltzTraP2, band interpolation and Boltzmann transport (32 atoms, 10 bands, 442 irreducible k-points): 11 s on 4 vCPUs (AMD EPYC).", "Together these used 7.9 vCPU-hours."]}}